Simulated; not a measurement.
{"formula": "LaPt2In", "space_group": "Amm2", "property": "electric field gradients and quadrupole couplings", "method": {"name": "r²SCAN", "program": "dft", "known_error": "These runs use's own PAW data, which differ from the ground state's."}, "notes": ["The gradients are for atoms at rest. Vzz is the tensor's principal value of largest size. A coupling is the size of eQVzz/h, for the isotope's tabulated quadrupole moment Q (Stone, IAEA, INDC(NDS)-0833, 2021). A site's number counts its element's sites in the structure's order.", "Spin–orbit coupling is left out, which can move the gradients at and beside Pt and In. In our tests it moved some heavy elements' by next to nothing, and Bi's in Bi₂Se₃ by over half."], "caution": "Some of these results are doubtful; see the notes after them.", "values": {"sites": {"La": {"Vzz_1e21_V_per_m2": -2.64, "asymmetry": 0.75, "isotope": "139La", "quadrupole_coupling_size_MHz": 13.2, "highest_NQR_line_MHz": 2.66}, "Pt1": {"Vzz_1e21_V_per_m2": 23.7, "asymmetry": 0.96, "Vzz_axis": "along c (towards a neighbouring La)"}, "Pt2": {"Vzz_1e21_V_per_m2": -29.2, "asymmetry": 0.82, "Vzz_axis": "along c (towards a neighbouring In)"}, "In": {"Vzz_1e21_V_per_m2": -6.49, "asymmetry": 0.99, "isotope": "115In", "quadrupole_coupling_size_MHz": 121, "highest_NQR_line_MHz": 18.5}}}, "structure": {"cell": {"a": 4.306, "b": 3.955, "c": 10.378}, "sites": [["La", "2a", 0, 0, 0], ["Pt", "2a", 0, 0, 0.2699], ["Pt", "2b", 0.5, 0, 0.4396], ["In", "2b", 0.5, 0, 0.7114]], "relaxed_in": "r²SCAN", "starting_structure": "a calculated one from the Alexandria database"}, "ground_state": {"method": "r²SCAN", "program": "dft", "energy_above_hull_meV_per_atom": 29, "magnetic_order": "none"}, "notes_on_the_results": {"notes": ["By Löwdin's projections in the DFT code, Pt1's d orbitals hold 9.06 electrons, and dxy + dx²−y² − (dxz + dyz)/2 − dz² is +0.02, with z along the axis of Vzz; Pt2's d orbitals hold 9.04 electrons, and dxy + dx²−y² − (dxz + dyz)/2 − dz² is +0.03, with z along the axis of Vzz. These counts move charge from anions to cations, so they compare only between sites with like neighbours, and to about 0.03 electron. A positive imbalance makes Vzz more positive, but uneven p orbitals, which aren't counted, often outweigh it.", "The gradient at Pt1 and Pt2 is what is left of large parts that cancel.", "At La and In, a coarser mesh of k-points may change the gradient by up to a quarter, or by 0.04 × 10²¹ V/m² where it is small.", "We haven't compared a gradient at Pt1 and Pt2 with measurement, so the known error doesn't cover it.", "Where the asymmetry is near 1, Vzz's sign and axis say little.", "The remaining notes are on the crystal's structure and ground state.", "Another structure of this formula, one built by analogy with a form of LiLaPt₂, in space group Pnma, lies 29 meV per atom below the crystal."]}, "run_times": {"this_property": ["r²SCAN single point with electric field gradients (4 atoms, 11,520 k-points): 87 s on 16 vCPUs (Intel Xeon).", "r²SCAN single point with electric field gradients on a coarser k-mesh as a check (4 atoms, 4,680 k-points): 54 s on 4 vCPUs (Intel Xeon).", "r²SCAN single point (4 atoms, 2,352 k-points): 2.0 min on 4 vCPUs (Intel Xeon).", "Together these used 35 vCPU-minutes."]}}